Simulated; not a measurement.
{"material": "amorphous SiO₂/largely crystalline HfO₂ with an oxide layer of 75% Nb and 25% La", "family": "dipole layers between amorphous silica and largely crystalline hafnia", "design": {"dopant": "Nb", "codopant": "La", "share": 25}, "added_cations_1e14_per_cm2": {"La": 1.81, "Nb": 5.44}, "method": "Learned potentials made this structure. NEP89 quenched the two films, and PET-MAD relaxed them, and then, with every mass set to 25 u, melted the middle of the stack at 5000 K, held it at 3200 K for 4.5 ps, cooled it to 1400 K in 9 ps and then to 100 K, and relaxed it. r²SCAN at 500 eV (PAW, Γ point, dipole correction) then relaxed it for up to 12 steps, towards 0.12 eV/Å. Atoms tagged 0 stayed where the potentials put them, and those tagged 2 moved as one body. The undoped stacks' and crystalline oxides' values were calculated beforehand in the DFT code, with the same PAW files. A threshold shift is the vacuum step of a blank, which is the same stack with a layer of HfO₂, less this stack's.", "check_against_measurements": "This method missed its check: for six elements, differences between mean shifts were 0.32 V off, where 0.25 was allowed and predicting no change gives 0.44. That supports a large change's direction, and not its size. The other quantities are unchecked. No measured shift was compared for Nb.", "limits": "There is no silicon channel, gate metal or fixed charge, and the layer was put at the interface by hand. The potentials have no explicit long-range electrostatics. PET-MAD's energies favour large dipoles more than r²SCAN's do, so it probably exaggerates differences between layers. The slab's free faces can set its gap. The melt's height is fixed by an assumed volume for each oxide, which the added thickness mostly repeats.", "note": "This is one small glass. Its step scatters from glass to glass by 0.6 to 1.2 V, depending on the layer, so only the mean of many is a prediction. A state's shares are as the DFT code divides it among the atoms, and another division would give other shares.", "zero_of_the_shifts": "The blank only adds HfO₂ to HfO₂, which should shift nothing, yet its vacuum step lies 0.26 ± 0.05 V from that of the stack with no layer, for an unknown cause. So the zero of these shifts is unsure by about that much, and those from the blank were mostly more negative than the measured ones. This layer's mean shift is negative from the blank and positive from the stack with no layer, so the calculation doesn't show which way it moves a threshold.", "threshold_shift_of_all_cells_V": {"mean": -0.256, "standard_error": 0.071, "cells": 127, "mean_from_the_stack_with_no_layer": 0.009}, "r2SCAN": {"vacuum_step_hafnia_less_silica_eV": -0.918, "slab_gap_eV": 3.008, "highest_filled_state_shares": {"Si": 0.0, "O": 0.95, "Hf": 0.05, "Nb": 0.0, "La": 0.0}, "lowest_empty_state_shares": {"Si": 0.01, "O": 0.31, "Hf": 0.04, "Nb": 0.65, "La": 0.0}, "threshold_shift_V": -0.776, "largest_force_left_eV_per_angstrom": 0.085, "dopants": {"La": {"effective_coordination_number": 4.89, "oxygen_bond_angstrom": 2.432, "share_of_its_oxygens_on_Si": 0.5, "share_of_its_oxygens_on_Hf": 0.2}, "Nb": {"effective_coordination_number": 5.34, "oxygen_bond_angstrom": 1.964, "share_of_its_oxygens_on_Si": 0.25, "share_of_its_oxygens_on_Hf": 0.61}}, "Si_O_Si_bridges": 42, "oxygens_on_one_Si": 12, "O_O_bonds": 0}, "structure_from_the_learned_potentials": {"cell_angstrom": [10.5, 10.5, 30.0], "elements": "Si O O O O O Si O O O O O Si Si O Si O O O Si O O O Si O Si Si Si O O Si Si O Si Si Si O O O Si Si O Si O O Si O O O O O Si O Si O O O O Si O Si O Si O O O O O O O O O O O O O O O Hf Hf O O O O O Hf Hf Hf Hf O O O O O O O Hf O Hf Hf O Hf O Hf Hf O O O O O Hf O O O O O O Hf O O O Hf O O Hf Hf O Hf O O Hf O Hf Hf O Hf O O O O O O Hf Hf O Nb O O Nb O O Nb O Nb O O La Nb O Nb O O O La O O O O O O", "tags": "11011111001111111000010010000111011000100000100000101010101000101110011111122212122121211121221121222221222111211212211212111112221221221112221111111111111111111111111111", "positions_angstrom": [[10.256, 2.532, 11.87], [0.248, 6.561, 12.67], [5.498, 1.942, 8.007], [5.359, 8.742, 12.301], [8.65, 2.572, 12.205], [3.703, 7.639, 10.384], [2.511, 6.751, 9.686], [4.002, 0.362, 18.412], [8.62, 5.064, 6.907], [3.021, 6.167, 8.213], [4.778, 0.678, 12.318], [8.511, 7.394, 11.51], [5.224, 7.969, 10.874], [7.273, 3.385, 12.399], [4.868, 10.063, 14.711], [7.927, 7.092, 15.525], [5.981, 6.532, 11.13], [2.45, 4.68, 6.004], [6.457, 4.384, 8.236], [3.416, 8.642, 6.468], [3.221, 0.674, 7.647], [8.129, 5.856, 9.508], [1.993, 8.897, 7.264], [6.089, 3.212, 7.185], [10.041, 9.13, 12.878], [8.752, 9.887, 7.529], [2.376, 6.126, 6.698], [6.188, 8.374, 8.019], [5.011, 3.895, 6.181], [3.916, 1.753, 10.143], [1.334, 5.406, 12.248], [4.528, 2.072, 11.613], [9.232, 0.253, 6.23], [7.586, 6.182, 10.99], [9.494, 7.61, 12.785], [0.744, 7.982, 7.791], [3.233, 3.182, 8.0], [9.786, 8.64, 7.702], [1.165, 7.618, 9.332], [7.53, 5.58, 8.023], [8.826, 3.444, 6.808], [0.48, 1.343, 7.847], [0.002, 1.269, 6.288], [3.533, 9.895, 5.438], [2.046, 5.651, 10.793], [3.462, 3.5, 6.4], [7.404, 2.807, 6.337], [4.726, 8.61, 7.401], [8.807, 0.345, 8.848], [3.287, 2.171, 5.494], [3.605, 7.823, 16.021], [3.953, 1.818, 8.549], [5.92, 2.954, 11.535], [2.821, 0.724, 6.041], [2.492, 5.696, 13.413], [9.991, 2.781, 5.88], [0.32, 1.308, 12.766], [9.069, 2.975, 8.35], [5.586, 10.116, 13.242], [6.768, 6.92, 7.601], [9.789, 1.638, 8.907], [0.836, 6.633, 6.86], [2.853, 2.434, 14.048], [7.237, 9.408, 7.355], [3.385, 2.854, 12.508], [10.396, 2.017, 10.341], [0.523, 3.971, 12.105], [3.229, 7.18, 5.787], [1.272, 0.677, 5.526], [8.611, 7.19, 14.062], [7.648, 4.908, 11.976], [6.045, 8.63, 9.627], [5.828, 4.916, 17.676], [8.815, 5.364, 20.834], [9.073, 1.371, 20.641], [10.032, 5.261, 24.513], [1.975, 5.267, 24.552], [7.543, 3.519, 22.744], [2.459, 1.798, 18.89], [0.827, 0.012, 24.133], [9.537, 3.04, 15.632], [10.069, 3.511, 22.556], [1.976, 8.761, 24.552], [9.028, 6.824, 18.734], [4.776, 5.273, 24.494], [10.399, 10.142, 20.524], [3.407, 8.766, 23.018], [10.285, 3.898, 20.198], [2.041, 7.047, 15.028], [3.71, 8.788, 20.768], [4.778, 1.772, 24.496], [1.05, 8.461, 20.84], [10.069, 7.013, 22.556], [4.818, 7.018, 22.536], [8.395, 3.46, 18.988], [5.996, 2.023, 20.193], [8.66, 5.269, 23.04], [5.79, 2.37, 16.732], [8.659, 1.769, 23.04], [0.827, 7.014, 24.135], [7.545, 7.021, 22.745], [6.068, 0.021, 24.128], [4.777, 8.77, 24.492], [4.045, 9.805, 16.466], [0.828, 3.513, 24.135], [2.289, 0.013, 22.734], [4.817, 3.516, 22.54], [1.166, 2.579, 20.125], [6.237, 4.987, 20.425], [6.61, 7.125, 18.46], [6.069, 3.52, 24.127], [3.807, 6.831, 18.577], [6.648, 10.074, 19.663], [7.217, 5.271, 24.557], [3.899, 3.401, 18.764], [2.291, 3.516, 22.738], [10.032, 8.769, 24.512], [7.54, 8.98, 18.149], [10.222, 0.057, 15.381], [1.978, 1.762, 24.552], [7.777, 0.549, 17.506], [6.069, 7.021, 24.124], [3.508, 5.311, 20.918], [0.905, 5.502, 20.651], [2.627, 7.04, 20.244], [7.484, 5.326, 19.029], [2.547, 2.712, 16.968], [3.408, 1.766, 23.02], [7.219, 1.772, 24.562], [7.541, 0.022, 22.746], [4.81, 3.719, 20.516], [7.216, 8.772, 24.558], [3.407, 5.268, 23.02], [4.78, 0.008, 20.3], [2.288, 7.016, 22.733], [8.659, 8.772, 23.039], [8.932, 8.762, 20.919], [0.531, 7.774, 16.198], [9.617, 9.546, 18.566], [4.816, 0.019, 22.539], [10.036, 1.763, 24.509], [10.067, 0.009, 22.553], [10.079, 7.065, 20.468], [7.649, 1.575, 19.26], [7.071, 0.122, 13.541], [0.362, 10.38, 17.305], [2.046, 10.016, 16.689], [5.538, 8.832, 17.292], [5.054, 6.794, 17.255], [0.329, 1.718, 17.479], [2.461, 0.865, 14.18], [0.657, 3.427, 16.267], [6.358, 6.62, 15.383], [10.481, 6.358, 17.358], [8.052, 8.519, 16.271], [0.187, 4.473, 18.076], [5.085, 5.132, 13.913], [0.788, 10.285, 13.853], [1.09, 5.382, 15.957], [4.449, 3.557, 16.89], [1.322, 0.076, 19.129], [4.11, 3.063, 14.882], [1.09, 7.071, 18.746], [7.676, 1.456, 15.306], [8.767, 5.99, 16.401], [1.512, 3.195, 14.557], [3.555, 1.656, 20.787], [1.871, 8.733, 13.979], [4.093, 5.36, 16.011], [6.785, 3.433, 13.936]]}, "structure_after_r2SCAN": {"cell_angstrom": [10.5, 10.5, 30.0], "elements": "Si O O O O O Si O O O O O Si Si O Si O O O Si O O O Si O Si Si Si O O Si Si O Si Si Si O O O Si Si O Si O O Si O O O O O Si O Si O O O O Si O Si O Si O O O O O O O O O O O O O O O Hf Hf O O O O O Hf Hf Hf Hf O O O O O O O Hf O Hf Hf O Hf O Hf Hf O O O O O Hf O O O O O O Hf O O O Hf O O Hf Hf O Hf O O Hf O Hf Hf O Hf O O O O O O Hf Hf O Nb O O Nb O O Nb O Nb O O La Nb O Nb O O O La O O O O O O", "tags": "11011111001111111000010010000111011000100000100000101010101000101110011111122212122121211121221121222221222111211212211212111112221221221112221111111111111111111111111111", "positions_angstrom": [[10.336, 2.32, 11.857], [0.265, 6.305, 12.66], [5.498, 1.942, 8.007], [5.423, 8.463, 12.289], [8.734, 2.367, 12.165], [3.696, 7.504, 10.417], [2.482, 6.691, 9.68], [3.995, -0.178, 18.211], [8.62, 5.064, 6.907], [3.021, 6.167, 8.213], [4.91, 0.41, 12.217], [8.524, 7.202, 11.433], [5.245, 7.786, 10.832], [7.357, 3.162, 12.344], [5.008, 9.779, 14.649], [7.933, 6.655, 15.371], [6.0, 6.336, 10.972], [2.45, 4.68, 6.004], [6.457, 4.384, 8.236], [3.416, 8.642, 6.468], [3.221, 0.674, 7.647], [8.208, 5.742, 9.468], [1.993, 8.897, 7.264], [6.089, 3.212, 7.185], [10.101, 8.872, 12.691], [8.752, 9.887, 7.529], [2.376, 6.126, 6.698], [6.188, 8.374, 8.019], [5.011, 3.895, 6.181], [3.946, 1.614, 10.121], [1.356, 5.188, 12.158], [4.656, 1.825, 11.558], [9.232, 0.253, 6.23], [7.602, 5.989, 10.936], [9.513, 7.372, 12.695], [0.744, 7.982, 7.791], [3.233, 3.182, 8.0], [9.786, 8.64, 7.702], [1.168, 7.605, 9.332], [7.53, 5.58, 8.023], [8.826, 3.444, 6.808], [0.48, 1.343, 7.847], [0.002, 1.269, 6.288], [3.533, 9.895, 5.438], [1.983, 5.521, 10.688], [3.462, 3.5, 6.4], [7.404, 2.807, 6.337], [4.726, 8.61, 7.401], [8.807, 0.345, 8.848], [3.287, 2.171, 5.494], [3.65, 7.34, 15.815], [3.953, 1.818, 8.549], [6.037, 2.701, 11.445], [2.821, 0.724, 6.041], [2.552, 5.423, 13.273], [9.991, 2.781, 5.88], [0.401, 1.058, 12.675], [9.069, 2.975, 8.35], [5.694, 9.842, 13.17], [6.768, 6.92, 7.601], [9.789, 1.638, 8.907], [0.836, 6.633, 6.86], [2.962, 2.048, 13.952], [7.237, 9.408, 7.355], [3.542, 2.61, 12.476], [10.474, 1.934, 10.303], [0.589, 3.754, 12.07], [3.229, 7.18, 5.787], [1.272, 0.677, 5.526], [8.592, 6.949, 13.93], [7.658, 4.702, 11.905], [6.028, 8.561, 9.629], [5.882, 4.379, 17.484], [8.776, 4.79, 20.619], [9.007, 0.791, 20.432], [9.961, 4.655, 24.29], [1.904, 4.66, 24.329], [7.472, 2.912, 22.521], [2.413, 1.228, 18.665], [0.756, -0.595, 23.91], [9.686, 2.52, 15.426], [9.998, 2.904, 22.333], [1.905, 8.154, 24.329], [9.004, 6.255, 18.521], [4.705, 4.666, 24.271], [10.382, 9.558, 20.314], [3.336, 8.159, 22.795], [10.246, 3.312, 19.993], [2.012, 6.698, 14.879], [3.665, 8.201, 20.545], [4.707, 1.166, 24.273], [1.001, 7.89, 20.668], [9.998, 6.406, 22.333], [4.747, 6.411, 22.313], [8.382, 2.899, 18.768], [5.922, 1.432, 20.028], [8.589, 4.662, 22.817], [5.901, 1.81, 16.77], [8.588, 1.162, 22.817], [0.756, 6.407, 23.912], [7.474, 6.414, 22.522], [5.997, -0.586, 23.905], [4.706, 8.164, 24.269], [4.109, 9.32, 16.331], [0.757, 2.906, 23.912], [2.218, -0.594, 22.511], [4.746, 2.91, 22.316], [1.104, 1.979, 19.899], [6.212, 4.373, 20.247], [6.589, 6.568, 18.359], [5.998, 2.913, 23.904], [3.788, 6.264, 18.377], [6.606, 9.535, 19.474], [7.146, 4.664, 24.334], [3.862, 2.846, 18.566], [2.22, 2.91, 22.514], [9.961, 8.163, 24.289], [7.605, 8.384, 18.11], [10.268, -0.374, 15.196], [1.908, 1.156, 24.329], [7.902, -0.025, 17.379], [5.998, 6.414, 23.902], [3.458, 4.714, 20.697], [0.864, 4.903, 20.437], [2.609, 6.456, 20.044], [7.465, 4.757, 18.872], [2.577, 2.178, 16.756], [3.337, 1.159, 22.797], [7.148, 1.166, 24.339], [7.47, -0.584, 22.523], [4.768, 3.135, 20.32], [7.146, 8.165, 24.335], [3.336, 4.661, 22.797], [4.739, -0.555, 20.112], [2.217, 6.409, 22.51], [8.588, 8.165, 22.816], [8.864, 8.172, 20.662], [0.491, 7.379, 16.063], [9.692, 8.915, 18.39], [4.745, -0.588, 22.316], [9.966, 1.156, 24.286], [9.996, -0.597, 22.33], [10.058, 6.484, 20.262], [7.585, 1.033, 19.066], [7.191, -0.182, 13.424], [0.391, 9.804, 17.113], [2.088, 9.499, 16.489], [5.552, 8.283, 17.163], [5.074, 6.287, 17.091], [0.424, 1.167, 17.292], [2.558, 0.486, 13.995], [0.769, 2.952, 16.131], [6.364, 6.185, 15.237], [10.465, 5.873, 17.146], [8.055, 8.015, 16.216], [0.192, 3.958, 17.85], [5.06, 4.743, 13.807], [0.855, 9.96, 13.692], [1.151, 4.97, 15.807], [4.542, 3.01, 16.761], [1.329, -0.516, 18.931], [4.268, 2.513, 14.819], [1.069, 6.521, 18.571], [7.755, 1.059, 15.251], [8.799, 5.491, 16.121], [1.672, 2.886, 14.413], [3.478, 1.06, 20.573], [1.904, 8.392, 13.84], [4.138, 4.834, 15.89], [6.843, 3.159, 13.864]]}, "run_times": ["melt and quench of 2 cells with the learned potential PET-MAD, 64 runs (170 atoms): 2,543 to 5,488 s each on 4 vCPUs (AMD EPYC, Intel Xeon).", "r²SCAN relaxation, 128 runs (170 atoms): 110 to 845 s each on 16 vCPUs (AMD EPYC, Intel Xeon).", "HSE06 single point, 4 runs (170 atoms): 463 to 545 s each on 16 vCPUs (AMD EPYC)."]}